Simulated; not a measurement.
{"formula": "SrNbSi2O7", "space_group": "C2", "property": "a calculation that gave no result", "of": {"calculation": "magnetocrystalline anisotropy", "settings": {"functional": "r2SCAN", "self-consistent": false}}, "method": {"name": "magnetocrystalline anisotropy, for the crystal as relaxed in r²SCAN", "program": "dft"}, "notes": ["The remaining notes are on the crystal's structure and ground state.", "r²SCAN can choose the wrong magnetic order, or give one to a crystal that really has none."], "caution": "The crystal's structure or ground state is in some doubt; see the notes after the results.", "structure": {"cell": {"a": 6.96, "b": 8.612, "c": 4.672, "beta": 98.6}, "sites": [["Sr", "2a", 0, 0, 0], ["Nb", "2a", 0, 0.6016, 0], ["Si", "4c", 0.2109, 0.2758, 0.4279], ["O", "2b", 0, 0.2056, 0.5], ["O", "4c", 0.1387, 0.7821, 0.2772], ["O", "4c", 0.1763, 0.4358, 0.2456], ["O", "4c", 0.2134, 0.6403, 0.7779]], "relaxed_in": "r²SCAN", "starting_structure": "a calculated one from the Alexandria database"}, "ground_state": {"method": "r²SCAN", "program": "dft", "energy_above_hull_meV_per_atom": 65, "magnetic_order": "ferromagnetic", "kind_of_order_is_decided_in_this_method": false}, "notes_on_the_results": {"notes": ["The anisotropy is not settled, since second variation couldn't be solved, and self-consistent runs alone aren't made for an order of so low a symmetry. The finest k-mesh has 135 points, with a smearing of 0.05 eV.", "The remaining notes are on the crystal's structure and ground state.", "The magnetic order is undecided, since the lowest states are too close to rank with confidence.", "The gap depends on the order: in r²SCAN and on the same k-points, another state, with opposed spins and no net moment, has a gap that is 0.08 eV wider.", "Without a U, the gap in r²SCAN of a compound with moments on an open d shell can be several times too narrow."]}, "run_times": {"this_calculation": ["r²SCAN single point with force-theorem magnetic anisotropy, stopped by an error (11 atoms, 135 k-points, spin-polarised): 32 s on 16 vCPUs (AMD EPYC).", "r²SCAN single point (11 atoms, 135 k-points, spin-polarised): 32 s on 4 vCPUs (AMD EPYC).", "pymatgen, Ewald sums of magnetic dipoles: 1 s on 4 vCPUs (Intel Xeon).", "Together these used 11 vCPU-minutes."]}}